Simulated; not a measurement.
{"formula": "ScIr4ZnGa2", "space_group": "P4/mmm", "property": "plasma frequency and Fermi velocity", "method": {"name": "r²SCAN", "program": "The DFT code and BoltzTraP2 26.3.1", "known_error": "In our tests on 28 metals, its plasma frequencies missed the measured ones by 13% in the median and were mostly too high, most of all in the magnets Fe and FeSn, at 1.7 and 2.6 times the measured."}, "notes": ["BoltzTraP2 interpolated the bands from 168 irreducible k-points. The sums over the Fermi surface are at 300 K, without spin–orbit coupling. The plasma frequency is Drude's, unscreened. All electrons are taken to have one mean free path λ, which isn't calculated. Correlations that make electrons heavier are left out."], "values": {"plasma_frequency_eV": 4.87, "rms_fermi_velocity_1e5_m_per_s": 9.03, "resistivity_times_mean_free_path_1e-16_ohm_m2": 19.0, "lowest_plasma_frequency_eV": 4.81, "highest_plasma_frequency_eV": 4.98, "resistivity_times_mean_free_path_along_best_axis_1e-16_ohm_m2": 18.0, "resistivity_times_mean_free_path_along_worst_axis_1e-16_ohm_m2": 19.5}, "structure": {"cell": {"a": 4.313, "c": 6.144}, "sites": [["Sc", "1a", 0, 0, 0], ["Ir", "4i", 0, 0.5, 0.26], ["Zn", "1d", 0.5, 0.5, 0.5], ["Ga", "1b", 0, 0, 0.5], ["Ga", "1c", 0.5, 0.5, 0]], "relaxed_in": "r²SCAN", "starting_structure": "a calculated one from the Open Quantum Materials Database"}, "ground_state": {"method": "r²SCAN", "program": "dft", "energy_above_hull_meV_per_atom": 0, "magnetic_order": "none"}, "notes_on_the_results": {"notes": ["The plasma frequency is 4.81 eV in the ab plane and 4.98 along c, with a root mean square of 4.87. On their own k-mesh, these sums have 0.16 states per eV and atom at the Fermi level.", "The resistivity times λ is 19.5 × 10⁻¹⁶ Ω m² in the ab plane and 18.0 along c, with a harmonic mean of 19.0."]}, "run_times": {"this_property": ["r²SCAN single point with band energies, 2 runs (8 atoms, 392 k-points): 12 s (bands at 75 k-points) and 20 s (bands at 168 k-points) on 4 vCPUs (AMD EPYC).", "r²SCAN single point with band energies (8 atoms, 392 k-points, bands at 320 k-points): 14 s on 16 vCPUs (AMD EPYC).", "BoltzTraP2, band interpolation and Boltzmann transport, 2 runs (8 atoms, 6 bands): 10 s (75 irreducible k-points) and 14 s (168 irreducible k-points) on 4 vCPUs (AMD EPYC).", "Together these used 7.5 vCPU-minutes."]}}